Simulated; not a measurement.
{"series": "XPS lines: the dangling bonds of one stack, in a stack of amorphous HfO₂ on monolayer WS₂", "what_changes": "its site. The atom with the hole differs too, as each member says", "about": "These values are gathered from the members' own records, and the series may have further members that aren't given here. A pair of members is compared in the methods that have both. The methods disagree on it if two put it in opposite orders, each by more than any stated margin, and it's otherwise too close to tell if one is within that margin. Signs are counted likewise. A percentage is null where the mean size is within the margin. Agreement between methods doesn't show that they're right.", "quantities": [{"quantity": "the change that the defect makes in an atom's Hf 4f binding energy, in eV, with the defect in charge −1", "methods_and_checks": ["XPS binding energies by ΔSCF in VASP 6.6.1, with plane waves to 420 eV and PAW potentials, in the screened hybrid HSE06, the meta-GGA r²SCAN and the GGA PBEsol, each self-consistent. A binding energy is the total energy with one core electron taken from one atom, less the ground state's, with the atoms held. The valence electrons relax about the hole. The hole is spherical and has no spin, and the other core electrons are frozen, so there are no multiplets, spin–orbit splittings, satellites or widths. The structures were relaxed beforehand in our DFT code's HSE06 with D3(BJ). The runs have the one k-point (¼, ¼, ¼). The electron leaves the cell, and the hole's periodic images are removed by this study's own solution of Komsa and Pasquarello's model, with the layers' calculated optical permittivities. That leaves a lone hole at its nearest interface, with the thick layer on each side going on for ever, and with any layer of under 8.5 Å between them as it is. No layer has free carriers. That model has 0.9 Å of vacuum on each side of the monolayer, which best fitted the calculated potential about holes in such stacks. The defect has the lowest form that a search found near its site, from starts that were built by rule or proposed by learned potentials. It's named as it was built, and its bonds show what it became. Only a few of the added and near atoms have a hole. Most near ones were picked for a bond to an added atom or for the largest change of their potential in our DFT code, so they aren't typical. Each charge has the spin that a search for lower electronic states found in our DFT code, and keeps it with the hole. Of the charges that stayed at the defect, those given are up to three that HSE06 has lowest as the Fermi level crosses the gap of monolayer WS₂, with the one at its top, and the neutral one of a bare O vacancy. None under −4 was tried, and those over +4 only for some impurities and added protons. The defect's own images are removed by that model too, with static permittivities, and its cell is lined up with the clean stack at the far atoms. Each binding energy is calculated as a difference from the same line in a gas. A shift uses no measured value. The valence edge of monolayer WS₂ is the lone sheet's, at the layer's middle in the clean stack, in each functional's own bands, and a crystal's includes spin–orbit coupling. Its distance from this cell's last filled level is our DFT code's, with r²SCAN's for PBEsol. A measurement from the Fermi level is higher by that level's height over the edge. Against measurements, this study's HSE06 values (r²SCAN's at metals) were off on average by 0.32 eV (28.4%) in 55 shifts of atoms at interfaces or defects (with the right sign in 50 of the 51 of 0.3 eV or more), 0.33 eV (12.1%) in 16 shifts between layers (with the right sign in 16 of the 16 of 0.3 eV or more) and 0.42 eV (42% of a typical shift of 1 eV) in 38 lines counted from another element's or from a metal's Fermi level. Our marks are 25% with nine right signs in ten for each of the first two groups, and 0.5 eV for the third. By those, the first misses. Without GeO₂'s values, whose miss led us to change Ge's PAW file, the first group was 0.29 eV (26.6%) off, and the first misses. 49 more measured values have no calculated one. A measured peak's assignment to a bonding is itself often inferred, and some were measured on another shell, as Ga's and Ge's 3d. As a test of the frozen core, HSE06's shifts between gas molecules were set against all-electron ΔSCF in PySCF: Hf 4f was, on average over 3 shifts, 0.29 eV (21%) too large. Each value is one atom's, in one small model, and atoms of one bonding differ by a few tenths of an eV in a glass. The core is frozen but for the hole."], "members": [{"member": "a dangling bond on O, backed by one Hf (built at H194), 2.0 Å into the amorphous HfO₂ from interface 1: Hf77, 2.1 Å from the defect's centre, with bonds to six O", "HSE06": -0.22, "r²SCAN": -0.19, "PBEsol": -0.18}, {"member": "a dangling bond on O, backed by two Hf (built at H192), 1.2 Å into the amorphous HfO₂ from interface 1: Hf70, 2.0 Å from the defect's centre, with bonds to five O and one S", "HSE06": -0.73, "r²SCAN": -0.69, "PBEsol": -0.64}, {"member": "a dangling bond on O, backed by two Hf (built at H193), 1.2 Å into the amorphous HfO₂ from interface 1: Hf89, 2.0 Å from the defect's centre, with bonds to six O", "HSE06": -0.59, "r²SCAN": -0.56, "PBEsol": -0.51}], "agreement": {"margin": 0.1, "all methods": {"on_each_member's_sign": {"agree": 3, "disagree": 0}, "on_each_pair's_order": {"agree": 3, "disagree": 0}}, "r²SCAN against HSE06": {"on_each_member's_sign": {"agree": 3, "disagree": 0}, "on_each_pair's_order": {"agree": 3, "disagree": 0}, "mean_difference": 0.0333, "mean_absolute_difference_as_percent_of_the_mean_size": 6.5, "mean_absolute_difference_in_changes_between_members_as_percent_of_their_mean_size": 2.0}, "PBEsol against HSE06": {"on_each_member's_sign": {"agree": 3, "disagree": 0}, "on_each_pair's_order": {"agree": 3, "disagree": 0}, "mean_difference": 0.07, "mean_absolute_difference_as_percent_of_the_mean_size": 13.6, "mean_absolute_difference_in_changes_between_members_as_percent_of_their_mean_size": 9.8}}}, {"quantity": "the change that the defect makes in an atom's O 1s binding energy, in eV, with the defect in charge −1", "methods_and_checks": ["XPS binding energies by ΔSCF in VASP 6.6.1, with plane waves to 420 eV and PAW potentials, in the screened hybrid HSE06, the meta-GGA r²SCAN and the GGA PBEsol, each self-consistent. A binding energy is the total energy with one core electron taken from one atom, less the ground state's, with the atoms held. The valence electrons relax about the hole. The hole is spherical and has no spin, and the other core electrons are frozen, so there are no multiplets, spin–orbit splittings, satellites or widths. The structures were relaxed beforehand in our DFT code's HSE06 with D3(BJ). The runs have the one k-point (¼, ¼, ¼). The electron leaves the cell, and the hole's periodic images are removed by this study's own solution of Komsa and Pasquarello's model, with the layers' calculated optical permittivities. That leaves a lone hole at its nearest interface, with the thick layer on each side going on for ever, and with any layer of under 8.5 Å between them as it is. No layer has free carriers. That model has 0.9 Å of vacuum on each side of the monolayer, which best fitted the calculated potential about holes in such stacks. The defect has the lowest form that a search found near its site, from starts that were built by rule or proposed by learned potentials. It's named as it was built, and its bonds show what it became. Only a few of the added and near atoms have a hole. Most near ones were picked for a bond to an added atom or for the largest change of their potential in our DFT code, so they aren't typical. Each charge has the spin that a search for lower electronic states found in our DFT code, and keeps it with the hole. Of the charges that stayed at the defect, those given are up to three that HSE06 has lowest as the Fermi level crosses the gap of monolayer WS₂, with the one at its top, and the neutral one of a bare O vacancy. None under −4 was tried, and those over +4 only for some impurities and added protons. The defect's own images are removed by that model too, with static permittivities, and its cell is lined up with the clean stack at the far atoms. Each binding energy is calculated as a difference from the same line in a gas, and put on an absolute scale by the measured O 1s at 539.9 eV in H₂O (as given in Huang, J. Chem. Theory Comput., 20, 7990, 2024). A shift uses no measured value. The valence edge of monolayer WS₂ is the lone sheet's, at the layer's middle in the clean stack, in each functional's own bands, and a crystal's includes spin–orbit coupling. Its distance from this cell's last filled level is our DFT code's, with r²SCAN's for PBEsol. A measurement from the Fermi level is higher by that level's height over the edge. Against measurements, this study's HSE06 values (r²SCAN's at metals) were off on average by 0.32 eV (28.4%) in 55 shifts of atoms at interfaces or defects (with the right sign in 50 of the 51 of 0.3 eV or more), 0.33 eV (12.1%) in 16 shifts between layers (with the right sign in 16 of the 16 of 0.3 eV or more) and 0.42 eV (42% of a typical shift of 1 eV) in 38 lines counted from another element's or from a metal's Fermi level. Our marks are 25% with nine right signs in ten for each of the first two groups, and 0.5 eV for the third. By those, the first misses. Without GeO₂'s values, whose miss led us to change Ge's PAW file, the first group was 0.29 eV (26.6%) off, and the first misses. 49 more measured values have no calculated one. A measured peak's assignment to a bonding is itself often inferred, and some were measured on another shell, as Ga's and Ge's 3d. Of the shifts in the first two groups, O's 12 were 0.50 eV (32.1%) off. As a test of the frozen core, HSE06's shifts between gas molecules were set against all-electron ΔSCF in PySCF: O 1s was, on average over 15 shifts, 0.02 eV (1%) off. Each value is one atom's, in one small model, and atoms of one bonding differ by a few tenths of an eV in a glass. The core is frozen but for the hole."], "members": [{"member": "a dangling bond on O, backed by one Hf (built at H194), 2.0 Å into the amorphous HfO₂ from interface 1: O120, 2.7 Å from the defect's centre, with bonds to four Hf", "HSE06": -0.26, "r²SCAN": -0.24, "PBEsol": -0.22}, {"member": "a dangling bond on O, backed by one Hf (built at H194), 2.0 Å into the amorphous HfO₂ from interface 1: O121, 0.0 Å from the defect's centre, with bonds to two Hf", "HSE06": -1.55, "r²SCAN": -1.53, "PBEsol": -1.37}, {"member": "a dangling bond on O, backed by three Hf (built at H191), 2.0 Å into the amorphous HfO₂ from interface 1: O110, 3.8 Å from the defect's centre, with bonds to three Hf", "HSE06": -0.33, "r²SCAN": -0.31, "PBEsol": -0.29}, {"member": "a dangling bond on O, backed by three Hf (built at H191), 2.0 Å into the amorphous HfO₂ from interface 1: O155, 0.0 Å from the defect's centre, with bonds to three Hf", "HSE06": -2.54, "r²SCAN": -2.51, "PBEsol": -2.3}, {"member": "a dangling bond on O, backed by three Hf (built at H196), 1.6 Å into the amorphous HfO₂ from interface 2: O131, 2.4 Å from the defect's centre, with bonds to three Hf", "HSE06": -0.22, "r²SCAN": -0.2, "PBEsol": -0.17}, {"member": "a dangling bond on O, backed by three Hf (built at H196), 1.6 Å into the amorphous HfO₂ from interface 2: O189, 0.0 Å from the defect's centre, with bonds to three Hf", "HSE06": -2.46, "r²SCAN": -2.44, "PBEsol": -2.24}, {"member": "a dangling bond on O, backed by two Hf (built at H192), 1.2 Å into the amorphous HfO₂ from interface 1: O137, 0.0 Å from the defect's centre, with bonds to two Hf", "HSE06": -2.7, "r²SCAN": -2.64, "PBEsol": -2.45}, {"member": "a dangling bond on O, backed by two Hf (built at H193), 1.2 Å into the amorphous HfO₂ from interface 1: O162, 0.0 Å from the defect's centre, with bonds to two Hf", "HSE06": -2.56, "r²SCAN": -2.51, "PBEsol": -2.32}], "agreement": {"margin": 0.1, "all methods": {"on_each_member's_sign": {"agree": 8, "disagree": 0}, "on_each_pair's_order": {"agree": 23, "disagree": 0, "too_close_to_tell": 5}}, "r²SCAN against HSE06": {"on_each_member's_sign": {"agree": 8, "disagree": 0}, "on_each_pair's_order": {"agree": 23, "disagree": 0, "too_close_to_tell": 5}, "mean_difference": 0.03, "mean_absolute_difference_as_percent_of_the_mean_size": 1.9, "mean_absolute_difference_in_changes_between_members_as_percent_of_their_mean_size": 1.3}, "PBEsol against HSE06": {"on_each_member's_sign": {"agree": 8, "disagree": 0}, "on_each_pair's_order": {"agree": 23, "disagree": 0, "too_close_to_tell": 5}, "mean_difference": 0.158, "mean_absolute_difference_as_percent_of_the_mean_size": 10.0, "mean_absolute_difference_in_changes_between_members_as_percent_of_their_mean_size": 8.5}}}, {"quantity": "the change that the defect makes in an atom's O 1s binding energy, in eV, with the defect in charge +1", "methods_and_checks": ["XPS binding energies by ΔSCF in VASP 6.6.1, with plane waves to 420 eV and PAW potentials, in the screened hybrid HSE06, the meta-GGA r²SCAN and the GGA PBEsol, each self-consistent. A binding energy is the total energy with one core electron taken from one atom, less the ground state's, with the atoms held. The valence electrons relax about the hole. The hole is spherical and has no spin, and the other core electrons are frozen, so there are no multiplets, spin–orbit splittings, satellites or widths. The structures were relaxed beforehand in our DFT code's HSE06 with D3(BJ). The runs have the one k-point (¼, ¼, ¼). The electron leaves the cell, and the hole's periodic images are removed by this study's own solution of Komsa and Pasquarello's model, with the layers' calculated optical permittivities. That leaves a lone hole at its nearest interface, with the thick layer on each side going on for ever, and with any layer of under 8.5 Å between them as it is. No layer has free carriers. That model has 0.9 Å of vacuum on each side of the monolayer, which best fitted the calculated potential about holes in such stacks. The defect has the lowest form that a search found near its site, from starts that were built by rule or proposed by learned potentials. It's named as it was built, and its bonds show what it became. Only a few of the added and near atoms have a hole. Most near ones were picked for a bond to an added atom or for the largest change of their potential in our DFT code, so they aren't typical. Each charge has the spin that a search for lower electronic states found in our DFT code, and keeps it with the hole. Of the charges that stayed at the defect, those given are up to three that HSE06 has lowest as the Fermi level crosses the gap of monolayer WS₂, with the one at its top, and the neutral one of a bare O vacancy. None under −4 was tried, and those over +4 only for some impurities and added protons. The defect's own images are removed by that model too, with static permittivities, and its cell is lined up with the clean stack at the far atoms. Each binding energy is calculated as a difference from the same line in a gas, and put on an absolute scale by the measured O 1s at 539.9 eV in H₂O (as given in Huang, J. Chem. Theory Comput., 20, 7990, 2024). A shift uses no measured value. The valence edge of monolayer WS₂ is the lone sheet's, at the layer's middle in the clean stack, in each functional's own bands, and a crystal's includes spin–orbit coupling. Its distance from this cell's last filled level is our DFT code's, with r²SCAN's for PBEsol. A measurement from the Fermi level is higher by that level's height over the edge. Against measurements, this study's HSE06 values (r²SCAN's at metals) were off on average by 0.32 eV (28.4%) in 55 shifts of atoms at interfaces or defects (with the right sign in 50 of the 51 of 0.3 eV or more), 0.33 eV (12.1%) in 16 shifts between layers (with the right sign in 16 of the 16 of 0.3 eV or more) and 0.42 eV (42% of a typical shift of 1 eV) in 38 lines counted from another element's or from a metal's Fermi level. Our marks are 25% with nine right signs in ten for each of the first two groups, and 0.5 eV for the third. By those, the first misses. Without GeO₂'s values, whose miss led us to change Ge's PAW file, the first group was 0.29 eV (26.6%) off, and the first misses. 49 more measured values have no calculated one. A measured peak's assignment to a bonding is itself often inferred, and some were measured on another shell, as Ga's and Ge's 3d. Of the shifts in the first two groups, O's 12 were 0.50 eV (32.1%) off. As a test of the frozen core, HSE06's shifts between gas molecules were set against all-electron ΔSCF in PySCF: O 1s was, on average over 15 shifts, 0.02 eV (1%) off. Each value is one atom's, in one small model, and atoms of one bonding differ by a few tenths of an eV in a glass. The core is frozen but for the hole."], "members": [{"member": "a dangling bond on O, backed by one Hf (built at H194), 2.5 Å into the amorphous HfO₂ from interface 1: O120, 1.4 Å from the defect's centre, with bonds to three Hf and one O", "note": "With the defect in charge +1, O121 lies 1.3 Å from its own site in the clean stack.", "HSE06": 3.12, "r²SCAN": 3.04, "PBEsol": 2.91}, {"member": "a dangling bond on O, backed by one Hf (built at H194), 2.5 Å into the amorphous HfO₂ from interface 1: O121, 0.0 Å from the defect's centre, with bonds to one Hf and one O", "note": "With the defect in charge +1, O121 lies 1.3 Å from its own site in the clean stack.", "HSE06": 1.78, "r²SCAN": 1.58}, {"member": "a dangling bond on O, backed by three Hf (built at H196), 1.5 Å into the amorphous HfO₂ from interface 2: O131, 1.5 Å from the defect's centre, with bonds to three Hf and one O", "note": "With the defect in charge +1, the defect has rebonded, and left the site at which it was built.", "HSE06": 3.51, "r²SCAN": 3.21}, {"member": "a dangling bond on O, backed by three Hf (built at H196), 1.5 Å into the amorphous HfO₂ from interface 2: O189, 0.0 Å from the defect's centre, with bonds to two Hf and one O", "note": "With the defect in charge +1, the defect has rebonded, and left the site at which it was built.", "r²SCAN": 1.21}], "agreement": {"margin": 0.1, "all methods": {"on_each_member's_sign": {"agree": 3, "disagree": 0}, "on_each_pair's_order": {"agree": 3, "disagree": 0}}, "HSE06 against r²SCAN": {"on_each_member's_sign": {"agree": 3, "disagree": 0}, "on_each_pair's_order": {"agree": 3, "disagree": 0}, "mean_difference": 0.193, "mean_absolute_difference_as_percent_of_the_mean_size": 7.4, "mean_absolute_difference_in_changes_between_members_as_percent_of_their_mean_size": 13.5}}}]}